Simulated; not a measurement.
{"formula": "K2NaTaTe4", "space_group": "I-42m", "property": "effective masses", "method": {"name": "r²SCAN+rVV10 without spin–orbit coupling or phonons, as the bare bands' conductivity masses, averaged over each edge's carriers at 300 K", "program": "The DFT code and BoltzTraP2 26.3.1", "known_error": "In our tests against HSE06 with spin–orbit coupling, r²SCAN's mean masses were 8% off for the electrons of 12 semiconductors and 13% off for the holes of nine, which were mostly too light."}, "notes": ["A carrier's mass is the harmonic mean over directions.", "The distance to the next band is the least at one k-point, among the states within 0.1 eV of the edge.", "Spin–orbit coupling on its heavy atoms can change the masses markedly.", "Spin–orbit coupling splits a degenerate valence top, and can make the holes' density-of-states mass lighter.", "Coordinates of k are in the reciprocal axes of the conventional cell.", "The remaining notes are on the crystal's structure and ground state.", "The gap in r²SCAN+rVV10 is typically 20 to 30% too narrow, by our tests.", "With spin–orbit coupling a gap in r²SCAN+rVV10 is usually too narrow, so it needn't be nearer the real one than the gap without."], "structure": {"cell": {"a": 8.551, "c": 7.748}, "sites": [["K", "4c", 0, 0.5, 0], ["Na", "2a", 0, 0, 0], ["Ta", "2b", 0, 0, 0.5], ["Te", "8i", 0.1753, 0.1753, 0.3003]], "relaxed_in": "r²SCAN+rVV10", "starting_structure": "a calculated one from the Alexandria database"}, "values": {"electron_mass_mₑ": 0.91, "electron_masses_by_direction_mₑ": {"in the ab plane": 0.87, "along c": 1.0}, "electron_density_of_states_mass_mₑ": 0.9, "effective_density_of_conduction_states_at_300_K_per_cm3": 2.2e+19, "conduction_bottom_at": "zone-boundary point k = (1, 0, 0)", "distance_to_the_next_conduction_band_eV": 0.02, "hole_mass_mₑ": 0.68, "hole_masses_by_direction_mₑ": {"in the ab plane": 0.55, "along c": 1.2}, "hole_density_of_states_mass_mₑ": 1.3, "effective_density_of_valence_states_at_300_K_per_cm3": 3.6e+19, "valence_top_at": "zone-boundary point k = (1, 0, 0)", "distance_to_the_next_valence_band_eV": 0.0}, "ground_state": {"method": "r²SCAN+rVV10", "program": "dft", "energy_above_hull_meV_per_atom": 16, "magnetic_order": "none"}, "notes_on_the_results": {"notes": ["Two bands meet at the valence top, to within 5 meV."]}, "run_times": {"this_property": ["r²SCAN+rVV10 single point with band energies (8 atoms, 32 k-points, bands at 27 k-points): 16 s on 4 vCPUs (Intel Xeon).", "r²SCAN+rVV10 single point with band energies, 5 runs (8 atoms, 32 k-points): from 6 s (bands at 98 k-points) to 24 s (bands at 320 k-points) on 16 vCPUs, summing to 62 s.", "BoltzTraP2, band interpolation and Boltzmann transport (8 atoms, 5 bands, 458 irreducible k-points): 8 s on 4 vCPUs (AMD EPYC).", "Together these used 18 vCPU-minutes."]}}